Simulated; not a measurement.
{"formula": "CsTl2InF6", "space_group": "R-3m", "property": "band gap", "method": {"name": "HSE06, without phonons or spin–orbit coupling, but for the values that name the coupling", "program": "dft"}, "notes": ["HSE06's band edges were sought on its k-mesh, at points where the ground state's bands lie at or near their edges, and where its own levels pointed to a narrower gap. So a place that symmetry doesn't fix is usually taken from those bands, and is only rough.", "The change that spin–orbit coupling makes to the gap is from HSE06 made self-consistent with it.", "In our tests on five halides of Tl or Pb, HSE06's gap with the coupling was 0.4 to 1.0 eV narrower than the measured one.", "Coordinates of k are in the reciprocal axes of the conventional cell."], "structure": {"cell": {"a": 6.25, "c": 20.644}, "sites": [["Cs", "3a", 0, 0, 0], ["Tl", "6c", 0, 0, 0.204], ["In", "3b", 0, 0, 0.5], ["F", "18h", 0.1626, 0.8374, 0.5542]], "relaxed_in": "r²SCAN", "starting_structure": "a calculated one from the Alexandria database"}, "values": {"band_gap_eV": 5.63, "gap_type": "indirect", "valence_top_at": "near k = (0.29, 0.33, 1.07)", "conduction_bottom_at": "zone-boundary point k = (0, 0.5, 1)", "least_direct_gap_eV": 5.67, "least_direct_gap_at": "zone-boundary point k = (0, 0.5, 1)", "band_gap_with_spin_orbit_eV": 5.49, "least_direct_gap_with_spin_orbit_eV": 5.52}, "ground_state": {"method": "r²SCAN", "program": "dft", "energy_above_hull_meV_per_atom": 14, "band_gap_eV": 4.95, "band_gap_with_spin_orbit_eV": 4.78, "magnetic_order": "none"}, "notes_on_the_results": {"notes": ["At their nearest, the two edges' k-points lie 0.29 Å⁻¹ apart."], "on_the_method": {"known_error": "In our tests on ten ionic halides to which it gave 4 to 6 eV, HSE06 was 1.1 to 2.6 eV narrower than the measured band gap."}}, "run_times": {"this_property": ["HSE06 single point with band energies, 2 runs (10 atoms, 25 k-points): 20 s (bands at 4 k-points) and 23 s (bands at 3 k-points) on 16 vCPUs (Intel Xeon).", "HSE06+SOC single point with band energies (10 atoms, 25 k-points, bands at 3 k-points): 2.4 min on 16 vCPUs (Intel Xeon).", "Together these used 49 vCPU-minutes."]}}